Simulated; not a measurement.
{"material": "amorphous SiO₂/largely crystalline HfO₂ with an oxide layer of 50% Dy and 50% Zr, at 3.6×10¹⁴ cations/cm²", "family": "thinner and thicker dipole layers between amorphous silica and largely crystalline hafnia", "design": {"dopant": "Dy", "codopant": "Zr", "share": 50, "cations": 4}, "added_cations_1e14_per_cm2": {"Dy": 1.81, "Zr": 1.81}, "method": "Learned potentials made this structure. NEP89 quenched the two films, and PET-MAD relaxed them, and then, with every mass set to 25 u, melted the middle of the stack at 5000 K, held it at 3200 K for 4.5 ps, cooled it to 1400 K in 9 ps and then to 100 K, and relaxed it. r²SCAN in our DFT code at 500 eV (PAW, Γ point, dipole correction) then relaxed it for up to 12 steps, towards 0.12 eV/Å. Atoms tagged 0 stayed where the potentials put them, and those tagged 2 moved as one body. The undoped stacks' and crystalline oxides' values were calculated beforehand in our DFT code, with the same PAW files. A threshold shift is the vacuum step of a blank, which is the same stack with a layer of HfO₂, less this stack's. The learned potential is poor for open 4f shells, so it melted Y in place of Dy, and only the DFT relaxation tells the two apart. There Dy is trivalent, with its 4f electrons held in the core, so their levels are left out of the gap. The blank's layer has as many cations as this one. What HSE06 adds to the blank is taken from a blank with eight. No cell was tested for whether bonds still join the silica to the hafnia.", "check_against_measurements": "At this dose the method failed its check. With La, Al and Y, mean shifts from the blank were 0.165 V off, where predicting no shift gives 0.166, though the three came out in the measured order. From the stack with no layer, which wasn't the check's zero, they were 0.05 V off. The measured values were interpolated or scaled from other doses, and the other elements and quantities are unchecked at this one. Measured with Dy alone, in other stacks: about −0.25 V from a 1 nm cap, of which an unknown share reached the interface (Van Elshocht et al., Journal of Vacuum Science and Technology B 27, 209, 2009). No measured shift was compared for Zr.", "limits": "There is no silicon channel, gate metal or fixed charge, and the layer was put at the interface by hand. The potentials have no explicit long-range electrostatics. PET-MAD's energies favour large dipoles more than r²SCAN's do, so it probably exaggerates differences between layers. The slab's free faces can set its gap. The melt's height is fixed by an assumed volume for each oxide, which the added thickness mostly repeats.", "note": "This is one small glass. Its step scatters from glass to glass by 0.6 to 1.2 V, depending on the layer, so only the mean of many is a prediction. A state's shares are as our DFT code divides it among the atoms, and another division would give other shares.", "caution": "Some of these results are doubtful; see the notes after them.", "zero_of_the_shifts": "The blank only adds HfO₂ to HfO₂, which should shift nothing, yet its vacuum step lies 0.21 ± 0.05 V from that of the stack with no layer, for an unknown cause. So the zero of these shifts is unsure by about that much, and those from the blank were mostly more negative than the measured ones. This layer's mean shift is negative from the blank and positive from the stack with no layer, so the calculation doesn't show which way it moves a threshold.", "threshold_shift_of_all_cells_V": {"mean": -0.064, "standard_error": 0.065, "cells": 128, "mean_from_the_stack_with_no_layer": 0.15}, "r2SCAN": {"vacuum_step_hafnia_less_silica_eV": -2.345, "slab_gap_eV": 4.111, "highest_filled_state_shares": {"O": 0.96, "Si": 0.02, "Hf": 0.01, "Dy": 0.0, "Zr": 0.01}, "lowest_empty_state_shares": {"O": 0.39, "Si": 0.0, "Hf": 0.61, "Dy": 0.0, "Zr": 0.0}, "threshold_shift_V": 0.47, "largest_force_left_eV_per_angstrom": 0.179, "dopants": {"Dy": {"effective_coordination_number": 3.98, "oxygen_bond_angstrom": 2.162, "share_of_its_oxygens_on_Si": 0.78, "share_of_its_oxygens_on_Hf": 0.44}, "Zr": {"effective_coordination_number": 4.93, "oxygen_bond_angstrom": 2.052, "share_of_its_oxygens_on_Si": 0.6, "share_of_its_oxygens_on_Hf": 0.4}}, "Si_O_Si_bridges": 39, "oxygens_on_one_Si": 18, "O_O_bonds": 0}, "structure_from_the_learned_potentials": {"cell_angstrom": [10.5, 10.5, 28.0], "elements": "O Si Si Si O O O Si O O O Si Si O Si O Si Si Si O Si O O Si O O O Si Si O O O O O Si O O Si O O Si O O O O Si O O Si O O O O Si O Si O O O Si Si O O Si O O O O O O O O Hf O O Hf O O O O Hf O O Hf Hf O Hf O O O Hf O Hf O O O O O Hf O Hf O O O Hf O O Hf O O Hf Hf O O Hf O O O O Hf Hf O O O O Hf O Hf O O Hf O O O Hf O O O Hf O Hf O O Hf O Dy O Zr Dy O O O O O Zr", "tags": "11100011111001000110111001011001110001011000001100101011000001110010000121212211121221122211111221212111221211112122221122111122221211222222112111111111111", "positions_angstrom": [[5.429, 2.582, 11.971], [4.083, 2.695, 11.055], [6.693, 6.986, 9.17], [1.159, 3.825, 5.975], [6.919, 7.622, 5.99], [6.469, 1.469, 6.212], [10.028, 4.357, 9.947], [9.735, 6.013, 12.685], [7.166, 5.011, 15.466], [0.34, 4.866, 12.892], [5.532, 9.136, 15.066], [8.874, 3.632, 6.3], [10.361, 4.846, 8.475], [3.562, 0.404, 14.705], [3.841, 4.795, 5.778], [1.033, 4.197, 7.561], [7.846, 0.888, 6.889], [8.197, 1.363, 9.906], [3.271, 10.225, 10.17], [4.77, 3.497, 5.379], [8.432, 4.549, 10.345], [9.761, 0.893, 10.052], [9.465, 2.518, 17.347], [8.081, 8.376, 6.874], [1.217, 0.791, 8.211], [8.554, 5.32, 11.773], [1.856, 8.238, 7.392], [5.168, 0.209, 14.694], [0.45, 10.497, 9.388], [8.982, 2.022, 6.593], [10.392, 9.069, 8.844], [7.673, 2.129, 13.316], [6.144, 7.536, 10.588], [3.842, 9.166, 11.234], [2.26, 1.358, 7.109], [3.602, 4.779, 7.378], [3.718, 9.927, 8.602], [8.629, 5.736, 15.403], [2.317, 4.683, 5.186], [7.948, 2.984, 10.148], [3.253, 6.282, 14.944], [7.567, 8.204, 8.434], [1.594, 2.268, 5.96], [10.159, 4.002, 5.348], [4.715, 6.122, 5.457], [6.066, 3.047, 6.262], [2.796, 3.335, 11.724], [3.844, 1.199, 10.501], [0.318, 7.854, 7.868], [0.245, 6.421, 8.641], [1.858, 5.449, 15.26], [8.157, 9.908, 6.333], [9.967, 0.017, 17.8], [4.162, 3.597, 8.32], [8.853, 6.471, 13.998], [6.57, 1.484, 12.364], [7.372, 3.883, 5.738], [3.384, 2.216, 7.921], [7.768, 0.681, 8.475], [3.17, 9.232, 7.226], [5.41, 7.195, 6.467], [4.316, 3.802, 9.879], [7.53, 5.598, 9.485], [2.045, 0.947, 14.352], [5.585, 6.609, 7.982], [2.811, 0.039, 6.332], [1.656, 10.178, 10.41], [9.612, 7.793, 6.747], [8.996, 4.578, 7.623], [4.389, 8.449, 6.535], [5.712, 3.369, 7.834], [5.754, 0.194, 13.1], [4.206, 10.318, 22.385], [9.665, 4.448, 15.536], [5.678, 10.319, 21.0], [3.226, 10.286, 18.712], [2.914, 8.576, 22.757], [8.198, 6.817, 20.806], [6.982, 3.268, 17.222], [6.997, 8.535, 19.156], [0.723, 1.511, 17.275], [8.202, 3.318, 20.807], [9.498, 8.314, 18.682], [4.206, 3.318, 22.388], [6.79, 5.071, 21.292], [4.265, 8.368, 18.46], [0.542, 8.742, 17.368], [5.673, 6.82, 20.998], [0.107, 1.568, 22.808], [0.107, 8.57, 22.811], [5.71, 1.599, 17.546], [7.249, 1.523, 19.128], [8.337, 3.42, 18.722], [1.934, 10.224, 17.223], [1.481, 6.886, 17.354], [2.953, 10.319, 20.8], [5.354, 8.567, 22.813], [1.818, 8.613, 19.196], [9.458, 3.318, 22.388], [6.639, 6.9, 17.258], [1.54, 5.073, 21.286], [1.675, 3.374, 17.183], [4.584, 10.454, 17.202], [7.106, 10.245, 17.184], [1.543, 1.57, 21.285], [0.422, 6.822, 20.995], [1.525, 10.373, 13.251], [6.793, 1.568, 21.293], [1.788, 1.579, 19.105], [2.275, 2.51, 14.125], [5.748, 8.731, 17.086], [8.232, 6.755, 18.568], [5.678, 3.32, 21.001], [6.994, 5.033, 19.056], [1.542, 8.571, 21.284], [0.427, 10.32, 20.995], [0.105, 5.07, 22.811], [5.352, 5.07, 22.814], [9.557, 5.043, 18.572], [3.144, 3.381, 18.662], [9.456, 6.819, 22.388], [8.204, 10.312, 20.808], [4.311, 5.22, 18.705], [0.791, 1.065, 15.386], [4.238, 6.348, 16.251], [8.296, 10.094, 18.751], [2.951, 3.321, 20.804], [9.461, 10.316, 22.387], [8.164, 5.071, 22.762], [8.167, 1.571, 22.763], [1.147, 8.502, 13.676], [2.911, 5.075, 22.757], [5.984, 1.418, 15.438], [4.32, 1.63, 19.036], [6.792, 8.569, 21.291], [2.946, 6.828, 20.802], [0.426, 3.321, 20.996], [2.914, 1.572, 22.757], [4.203, 6.821, 22.386], [5.355, 1.568, 22.814], [2.995, 6.792, 18.714], [3.827, 5.411, 13.695], [8.164, 8.568, 22.764], [5.688, 5.024, 17.169], [7.238, 0.727, 11.067], [8.035, 2.812, 15.28], [1.799, 5.037, 19.135], [2.158, 4.239, 13.333], [5.339, 8.405, 12.311], [2.914, 7.738, 14.238], [4.506, 3.283, 17.099], [0.318, 8.618, 15.395], [9.171, 6.643, 16.646], [0.06, 7.397, 12.385], [0.572, 5.077, 17.032]]}, "structure_after_r2SCAN": {"cell_angstrom": [10.5, 10.5, 28.0], "elements": "O Si Si Si O O O Si O O O Si Si O Si O Si Si Si O Si O O Si O O O Si Si O O O O O Si O O Si O O Si O O O O Si O O Si O O O O Si O Si O O O Si Si O O Si O O O O O O O O Hf O O Hf O O O O Hf O O Hf Hf O Hf O O O Hf O Hf O O O O O Hf O Hf O O O Hf O O Hf O O Hf Hf O O Hf O O O O Hf Hf O O O O Hf O Hf O O Hf O O O Hf O O O Hf O Hf O O Hf O Dy O Zr Dy O O O O O Zr", "tags": "11100011111001000110111001011001110001011000001100101011000001110010000121212211121221122211111221212111221211112122221122111122221211222222112111111111111", "positions_angstrom": [[5.364, 2.411, 12.056], [4.06, 2.616, 11.074], [6.729, 6.949, 9.127], [1.159, 3.825, 5.975], [6.919, 7.622, 5.99], [6.469, 1.469, 6.212], [9.988, 4.358, 9.951], [9.406, 5.404, 12.94], [6.892, 4.191, 15.818], [-0.023, 4.224, 13.099], [5.244, 8.524, 14.9], [8.874, 3.632, 6.3], [10.361, 4.846, 8.475], [3.467, 0.003, 14.728], [3.841, 4.795, 5.778], [1.033, 4.197, 7.561], [7.846, 0.888, 6.889], [8.17, 1.289, 9.928], [3.259, 10.177, 10.164], [4.77, 3.497, 5.379], [8.372, 4.446, 10.299], [9.742, 0.847, 10.085], [9.255, 1.698, 17.579], [8.081, 8.376, 6.874], [1.217, 0.791, 8.211], [8.314, 4.987, 11.824], [1.856, 8.238, 7.392], [5.034, -0.35, 14.676], [0.452, 10.493, 9.394], [8.982, 2.022, 6.593], [10.392, 9.069, 8.844], [7.492, 1.768, 13.524], [6.198, 7.46, 10.556], [3.838, 9.069, 11.172], [2.26, 1.358, 7.109], [3.602, 4.779, 7.378], [3.718, 9.927, 8.602], [8.328, 4.976, 15.691], [2.317, 4.683, 5.186], [7.905, 2.898, 10.088], [2.847, 5.418, 15.31], [7.567, 8.204, 8.434], [1.594, 2.268, 5.96], [10.159, 4.002, 5.348], [4.715, 6.122, 5.457], [6.066, 3.047, 6.262], [2.75, 3.212, 11.75], [3.855, 1.133, 10.495], [0.318, 7.854, 7.868], [0.245, 6.421, 8.641], [1.582, 4.391, 15.591], [8.157, 9.908, 6.333], [9.535, -0.893, 17.973], [4.162, 3.597, 8.32], [8.475, 5.687, 14.266], [6.462, 1.263, 12.425], [7.372, 3.883, 5.738], [3.384, 2.216, 7.921], [7.768, 0.681, 8.475], [3.17, 9.232, 7.226], [5.41, 7.195, 6.467], [4.306, 3.732, 9.904], [7.552, 5.566, 9.456], [1.876, 0.25, 14.398], [5.585, 6.609, 7.982], [2.811, 0.039, 6.332], [1.65, 10.18, 10.428], [9.612, 7.793, 6.747], [8.996, 4.578, 7.623], [4.389, 8.449, 6.535], [5.712, 3.369, 7.834], [5.666, -0.106, 13.115], [3.908, 9.328, 22.649], [9.379, 3.702, 15.804], [5.38, 9.329, 21.264], [2.896, 9.299, 18.926], [2.616, 7.586, 23.022], [7.901, 5.828, 21.07], [6.692, 2.344, 17.501], [6.714, 7.546, 19.53], [0.441, 0.515, 17.519], [7.904, 2.328, 21.071], [9.164, 7.405, 19.04], [3.908, 2.329, 22.652], [6.492, 4.082, 21.556], [3.907, 7.446, 18.562], [0.102, 7.747, 17.649], [5.376, 5.83, 21.262], [-0.191, 0.578, 23.072], [-0.191, 7.58, 23.075], [5.406, 0.626, 17.755], [6.936, 0.54, 19.338], [8.05, 2.496, 18.971], [1.533, 9.198, 17.498], [1.112, 5.916, 17.614], [2.655, 9.33, 21.064], [5.056, 7.578, 23.078], [1.514, 7.621, 19.475], [9.16, 2.328, 22.653], [6.216, 6.079, 17.55], [1.242, 4.083, 21.55], [1.425, 2.384, 17.486], [4.167, 9.556, 17.286], [6.628, 9.119, 17.437], [1.246, 0.581, 21.549], [0.124, 5.832, 21.26], [1.39, 9.495, 13.501], [6.496, 0.579, 21.558], [1.473, 0.581, 19.355], [1.79, 1.687, 13.738], [5.187, 7.794, 16.961], [7.84, 5.882, 18.845], [5.38, 2.33, 21.265], [6.669, 4.1, 19.31], [1.244, 7.581, 21.548], [0.129, 9.33, 21.259], [-0.193, 4.08, 23.075], [5.054, 4.08, 23.078], [9.203, 4.143, 18.792], [2.872, 2.415, 18.926], [9.158, 5.83, 22.652], [7.906, 9.323, 21.072], [3.978, 4.276, 18.964], [0.824, 0.367, 15.622], [3.931, 5.507, 16.54], [7.894, 9.118, 18.989], [2.653, 2.331, 21.068], [9.163, 9.327, 22.651], [7.867, 4.082, 23.026], [7.869, 0.581, 23.027], [0.746, 7.78, 14.143], [2.613, 4.085, 23.021], [5.896, 0.604, 15.665], [4.026, 0.623, 19.25], [6.494, 7.579, 21.555], [2.649, 5.839, 21.066], [0.128, 2.332, 21.26], [2.617, 0.582, 23.021], [3.905, 5.831, 22.65], [5.057, 0.579, 23.078], [2.655, 5.859, 18.964], [3.42, 4.767, 13.955], [7.867, 7.579, 23.028], [5.399, 4.128, 17.474], [7.209, 0.642, 11.1], [7.808, 2.062, 15.569], [1.487, 4.069, 19.398], [1.821, 3.582, 13.416], [5.337, 8.266, 12.216], [2.32, 6.918, 14.953], [4.237, 2.344, 17.367], [-0.301, 7.95, 15.724], [8.782, 5.907, 16.941], [-0.263, 6.791, 12.76], [0.289, 4.047, 17.332]]}, "notes_on_the_results": {"known_limit": "Where our DFT code holds a lanthanide's 4f shell in the core, it uses pslibrary's PAW files with an added f projector. That projector was set by agreement with VASP, so a repeat in VASP isn't wholly independent. "}, "run_times": ["melt and quench of 2 cells with the learned potential PET-MAD, 64 runs (155 atoms): 1,913 to 5,503 s each on 4 vCPUs (AMD EPYC, Intel Xeon).", "r²SCAN relaxation in our DFT code, 128 runs (155 atoms): 96 to 713 s each on 16 vCPUs (AMD EPYC, Intel Xeon).", "HSE06 single point in our DFT code, 4 runs (155 atoms): 552 to 812 s each on 16 vCPUs (AMD EPYC)."]}